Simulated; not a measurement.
{"material": "amorphous Si₇₀C₂₂N₈ at 2.622 g/cm³", "family": "covalent amorphous films", "design": {"base": "Si", "second": "N", "second_percent": 8, "third": "C", "third_percent": 22, "fourth": null, "fourth_percent": 0, "packing": 105}, "nominal_atomic_percent": {"C": 22.0, "N": 8.0, "Si": 70.0}, "method": "One cell of this glass, which learned potentials quenched from the melt and DFT then relaxed. One cell's values scatter about the glass's. Springs hindered gas molecules from forming while it was hot, and where there is Si they also hinder any O from bonding to C or H. The density is an input. So fast a quench leaves far more dangling bonds than a real film has, and the composition may really crystallise or unmix. VASP then calculated the cells in r²SCAN+rVV10 at one k-point, without spin. A cell counts as relaxed if no force is over 0.15 eV/Å. A learned potential proposes how the ions follow a strain or a field, and directions in which it slides are pinned. That can leave one cell's modulus a fifth too high. The moduli are Voigt's averages, an upper bound. Neighbours are counted within 0.4 Å of the sum of their covalent radii but not across four-membered rings, and their means are over the atoms other than hydrogen. The mean bond length averages each kind of bond's median, and leaves out bonds to hydrogen. The formation energy is from the elements' crystals and molecules, whose runs had their own cutoff and k-meshes, with no correction. The electrons' responses are plain r²SCAN's. The spectrum is of independent electrons on a finer mesh, with the empty bands raised by HSE06's shift. The index is at 633 nm, from ε∞ in a finite field, with that spectrum's dispersion. A defect's absorption can pull a cell's index below √ε∞.", "check_against_measurements": {"summary": "Against measurements on deposited films, at their measured densities, this method's mean error, and its root-mean-square error in a change, were: Young's modulus 15% high and 31% (9 cases, and 4 with no value); index 31% high and 76% (10 cases, and 7 with no value); dielectric constant κ 4% low and 23% (13 cases, and 1 with no value). Over amorphous materials of all sorts, they were 1% high and 2% for 50 bond lengths, and 1% high and 13% for 53 coordination numbers. The index did no better than predicting no change. No formation energy or thermal conductivity was compared.", "properties": {"Young's modulus": {"bar": "missed, with an error in a change of 31%, against a bar of 22% and 143% for predicting no change", "least_change_taken_as_resolved": "37%"}, "dielectric constant κ": {"bar": "missed, with an error in a change of 23%, against a bar of 15% and 40% for predicting no change", "least_change_taken_as_resolved": "27%"}, "mean bond length": {"bar": "missed, with an error in a change of 2.7% among films, against a bar of 2% and 22% for predicting no change", "least_change_taken_as_resolved": "4%"}, "mean coordination number": {"bar": "missed, with an error in a change of 13% (15% among films), against a bar of 10% and 69% for predicting no change", "least_change_taken_as_resolved": "17%"}}, "failed": {"refractive index": "an error in a change of 76%, against a bar of 3.5% and 18% for predicting no change"}}, "atoms_in_the_cell": {"C": 22, "N": 8, "Si": 70}, "density_g_per_cm3": 2.622, "youngs_modulus_gpa": 184.122, "mean_coordination": 3.92, "mean_bond_length_angstrom": 2.087, "formation_energy_ev_per_atom": 0.05, "pressure_gpa": -1.983, "bulk_modulus_gpa": 106.836, "shear_modulus_gpa": 75.91, "hse06_gap_between_levels_at_gamma_ev": 0.602, "failures": ["It gave no response to a field. Its ε∞ was very uneven or far too large, as a level in the gap can make it, and is left out."], "structure_from_the_learned_potential": {"cubic_cell_side_angstrom": 11.405, "positions_angstrom": {"C": [[3.146, 1.459, 6.327], [1.973, 3.732, 7.196], [1.893, 3.747, 10.666], [4.646, 0.9, 3.806], [5.711, 0.949, 1.007], [3.274, 6.552, 10.328], [0.704, 6.572, 11.073], [6.515, 10.435, 5.312], [3.626, 9.92, 5.672], [10.857, 4.39, 9.087], [7.542, 1.687, 3.581], [9.702, 3.499, 3.447], [10.658, 5.141, 6.054], [3.024, 5.139, 1.605], [0.556, 5.12, 3.217], [5.676, 3.657, 2.395], [0.64, 2.597, 1.729], [3.314, 3.723, 4.264], [1.743, 0.054, 3.881], [0.58, 2.511, 4.901], [10.434, 0.483, 2.859], [5.083, 11.319, 8.105]], "N": [[4.623, 3.711, 11.047], [6.22, 1.801, 6.112], [4.843, 2.858, 8.211], [1.223, 6.456, 7.985], [3.371, 2.297, 1.585], [8.399, 2.37, 1.193], [10.365, 4.447, 0.51], [3.494, 1.143, 10.378]], "Si": [[10.639, 7.307, 0.657], [4.673, 9.538, 11.191], [6.309, 0.831, 4.676], [2.446, 5.171, 3.375], [2.42, 6.652, 0.635], [8.398, 8.92, 2.989], [10.732, 9.76, 9.189], [0.614, 1.477, 3.334], [3.261, 6.601, 5.02], [2.012, 9.503, 6.592], [5.244, 9.982, 6.713], [8.792, 4.978, 6.597], [8.688, 10.86, 8.206], [9.748, 7.731, 8.452], [7.053, 7.12, 3.791], [4.548, 4.743, 5.418], [8.975, 3.44, 11.365], [8.219, 7.566, 11.341], [2.19, 3.467, 1.106], [8.337, 10.316, 5.882], [10.898, 6.941, 5.309], [0.004, 1.293, 6.271], [4.21, 2.604, 3.09], [9.521, 1.555, 7.597], [6.48, 2.91, 8.832], [9.173, 1.824, 2.711], [7.309, 6.787, 6.11], [4.366, 1.992, 0.187], [11.372, 11.142, 1.34], [1.959, 1.92, 10.023], [0.558, 10.658, 5.166], [1.751, 9.697, 8.924], [7.44, 4.646, 10.119], [6.316, 4.801, 3.776], [6.798, 2.195, 1.925], [9.17, 8.152, 6.252], [6.481, 11.022, 11.3], [3.872, 8.654, 4.239], [10.397, 9.547, 0.094], [1.772, 1.845, 7.681], [8.082, 3.393, 4.366], [0.098, 6.966, 2.996], [6.311, 6.246, 11.367], [1.515, 7.27, 6.431], [6.684, 0.444, 9.102], [2.282, 2.934, 5.532], [9.89, 10.506, 4.086], [2.181, 10.632, 2.233], [3.816, 10.992, 9.579], [7.754, 8.616, 9.19], [10.238, 2.614, 9.573], [4.713, 11.17, 2.238], [7.639, 2.695, 6.762], [5.948, 7.927, 7.834], [3.779, 4.184, 7.75], [1.677, 7.226, 9.515], [10.924, 4.032, 2.102], [4.86, 4.707, 1.091], [2.205, 8.297, 2.439], [0.207, 1.579, 0.056], [4.874, 7.501, 10.004], [3.444, 4.666, 10.044], [0.253, 4.789, 10.698], [8.192, 9.683, 0.818], [11.073, 4.089, 4.588], [3.279, 0.233, 4.932], [6.078, 9.464, 3.703], [4.808, 1.517, 7.146], [0.512, 4.875, 7.593], [9.276, 5.417, 8.827]]}}, "structure_relaxed_by_dft": {"cubic_cell_side_angstrom": 11.405, "positions_angstrom": {"C": [[3.148, 1.444, 6.342], [1.973, 3.723, 7.202], [1.904, 3.741, 10.655], [4.644, 0.892, 3.808], [5.708, 0.923, 0.978], [3.277, 6.541, 10.32], [0.709, 6.578, 11.09], [6.537, 10.44, 5.318], [3.652, 9.908, 5.669], [10.848, 4.43, 9.103], [7.532, 1.643, 3.545], [9.689, 3.489, 3.433], [10.624, 5.135, 6.056], [3.027, 5.124, 1.607], [0.55, 5.115, 3.221], [5.68, 3.643, 2.402], [0.643, 2.592, 1.723], [3.321, 3.722, 4.264], [1.747, 0.041, 3.9], [0.59, 2.508, 4.892], [10.445, 0.467, 2.86], [5.107, 11.303, 8.117]], "N": [[4.633, 3.701, 11.048], [6.209, 1.818, 6.099], [4.858, 2.857, 8.223], [1.209, 6.47, 7.969], [3.375, 2.276, 1.572], [8.406, 2.355, 1.182], [10.37, 4.428, 0.503], [3.5, 1.149, 10.353]], "Si": [[10.629, 7.309, 0.667], [4.676, 9.53, 11.209], [6.308, 0.831, 4.674], [2.434, 5.154, 3.367], [2.424, 6.638, 0.637], [8.397, 8.897, 2.977], [10.723, 9.788, 9.203], [0.628, 1.474, 3.33], [3.235, 6.597, 5.013], [2.024, 9.499, 6.586], [5.268, 9.974, 6.718], [8.783, 5.016, 6.707], [8.794, 10.968, 8.14], [9.674, 7.813, 8.466], [7.032, 7.12, 3.816], [4.544, 4.758, 5.418], [8.964, 3.435, 11.35], [8.208, 7.529, 0.016], [2.196, 3.453, 1.103], [8.362, 10.308, 5.888], [10.871, 6.943, 5.286], [11.394, 1.321, 6.26], [4.214, 2.586, 3.09], [9.517, 1.697, 7.532], [6.508, 2.916, 8.816], [9.175, 1.794, 2.694], [7.277, 6.782, 6.147], [4.375, 1.982, 0.172], [11.393, 11.162, 1.318], [1.955, 1.913, 10.02], [0.553, 10.668, 5.182], [1.764, 9.693, 8.919], [7.41, 4.656, 10.15], [6.325, 4.795, 3.788], [6.796, 2.173, 1.898], [9.156, 8.141, 6.24], [6.496, 10.992, 11.27], [3.88, 8.63, 4.229], [10.399, 9.554, 0.119], [1.772, 1.844, 7.67], [8.062, 3.339, 4.322], [0.118, 6.98, 2.998], [6.284, 6.251, 11.398], [1.488, 7.275, 6.415], [6.76, 0.379, 9.07], [2.289, 2.931, 5.53], [9.893, 10.492, 4.098], [2.176, 10.624, 2.237], [3.817, 10.981, 9.587], [7.69, 8.624, 9.302], [10.214, 2.65, 9.563], [4.684, 11.17, 2.232], [7.637, 2.772, 6.674], [5.954, 7.927, 7.858], [3.787, 4.167, 7.747], [1.677, 7.219, 9.513], [10.909, 4.027, 2.101], [4.853, 4.696, 1.104], [2.225, 8.292, 2.41], [0.206, 1.594, 0.032], [4.877, 7.497, 10.024], [3.453, 4.653, 10.044], [0.273, 4.791, 10.703], [8.192, 9.693, 0.821], [11.053, 4.072, 4.592], [3.289, 0.223, 4.942], [6.068, 9.497, 3.675], [4.816, 1.507, 7.153], [0.501, 4.874, 7.596], [9.275, 5.504, 8.915]]}}, "run_times": ["melt and quenches on learned NEPs in LAMMPS, and an anneal on PET-MAD-S 1.6, 6 runs (100 atoms): 4,437 to 4,731 s each on 4 vCPUs (AMD EPYC).", "r²SCAN+rVV10 relaxation in VASP, 6 runs (100 atoms): 307 to 696 s each on 16 vCPUs (AMD EPYC, Intel Xeon).", "r²SCAN response to a field in VASP, 2 runs (100 atoms): 1,334 to 2,038 s each on 16 vCPUs (AMD EPYC).", "r²SCAN+rVV10 force constants in VASP, 2 runs (100 atoms): 580 to 822 s each on 16 vCPUs (AMD EPYC).", "r²SCAN+rVV10 elastic constants in VASP, 6 runs (100 atoms): 672 to 965 s each on 16 vCPUs (AMD EPYC, Intel Xeon).", "HSE06 levels in VASP, 4 runs (100 atoms): 89 to 121 s each on 16 vCPUs (AMD EPYC, Intel Xeon).", "r²SCAN optical spectrum in VASP, 4 runs (100 atoms): 275 to 585 s each on 16 vCPUs (AMD EPYC, Intel Xeon).", "r²SCAN response to a field in VASP, with no result, 2 runs: 61 to 94 s each on 16 vCPUs (AMD EPYC)."]}